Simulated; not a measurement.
{"formula": "Nd2O2(O2)", "space_group": "C2/m", "property": "dielectric response", "method": {"name": "r²SCAN perturbation theory, at 0 K", "program": "our DFT code", "known_error": "In our tests against measurements, in r²SCAN, electronic permittivities of main-group and closed-shell compounds were typically 4% too high (65 crystals), and static ones under 20 were 4% off (85, mostly measured at room temperature); in oxides with 4f in the core, three electronic ones were within 7% and four static ones under 30 were 1 to 22% off."}, "notes": ["The indices and the reflectance, at normal incidence, hold well below the gap and above the vibrations, and the polarisability is by Clausius and Mossotti's relation. A single permittivity is a mean over directions, and the single index and the reflectance follow from the mean electronic permittivity. The principal indices are listed lowest first, and the birefringence is their spread.", "Tensors have x along a and y in the plane of a and b, and a Born tensor is that of the atom at its site's listed position, with a row for each direction of the field. An element's sites are numbered in the structure's order.", "The listed frequencies are harmonic, at Γ and transverse, with each degenerate set given once. Stability away from Γ wasn't calculated.", "The remaining notes are on the crystal's structure and ground state.", "Nd is calculated as trivalent, with its 4f electrons held in the core, so their moment and levels are left out. Its PAW file is pslibrary's, regenerated with an added f projector that was set by agreement with VASP.", "The gap in r²SCAN is usually too narrow, but the 4f levels that are left out, above all Pr's and Tb's, can really lie inside a wide gap, and make the real one narrower still."], "structure": {"cell": {"a": 6.719, "b": 4.035, "c": 6.518, "beta": 97.93}, "sites": [["Nd", "4i", 0.1984, 0, 0.2311], ["O", "4i", 0.1525, 0, 0.8583], ["O", "4i", 0.4226, 0, 0.5714]], "relaxed_in": "r²SCAN", "starting_structure": "a calculated one from the Materials Project"}, "values": {"static_permittivity": 13.1, "electronic_permittivity": 4.05, "ionic_permittivity": 9.02, "refractive_index": 2.01, "principal_refractive_indices": [1.983, 1.987, 2.066], "birefringence": 0.083, "reflectance_below_the_gap": 0.113, "electronic_polarisability_Å3_per_formula_unit": 10.5, "static_permittivity_tensor": [[13.6, 0, 0.7], [0, 12.7, 0], [0.7, 0, 12.9]], "electronic_permittivity_tensor": [[4.17, 0, -0.15], [0, 3.95, 0], [-0.15, 0, 4.03]], "born_charges_e": [{"site": "Nd", "mean": 3.94, "tensor": [[3.94, 0, 0.17], [0, 4.0, 0], [0.23, 0, 3.87]]}, {"site": "O1", "mean": -2.54, "tensor": [[-2.61, 0, 0.07], [0, -2.67, 0], [0.02, 0, -2.33]]}, {"site": "O2", "mean": -1.4, "tensor": [[-1.33, 0, -0.25], [0, -1.33, 0], [-0.25, 0, -1.55]]}], "infrared_active_frequencies_cm-1": [213, 233, 265, 393, 393, 438], "permittivity_that_each_adds": [2.17, 2.01, 2.9, 0.88, 0.92, 0.15], "other_optical_frequencies_cm-1": [104, 104, 205, 314, 315, 418, 435, 436, 864], "highest_polar_longitudinal_frequency_cm-1": 559}, "ground_state": {"method": "r²SCAN", "program": "our DFT code", "energy_above_hull_meV_per_atom": 0, "magnetic_order_without_4f_moments": "none"}, "notes_on_the_results": {"notes": ["Of the 9.02 that the ions add to the mean permittivity, 2.90 comes from the vibration at 265 cm⁻¹ (kinetic energy 83% O and 17% Nd), 2.17 from that at 213 cm⁻¹ (87% O and 13% Nd) and 2.01 from that at 233 cm⁻¹ (87% O and 13% Nd). The polar vibrations' mean frequency, weighted by what each adds and taken over inverse squares, is 255 cm⁻¹.", "The lowest optical vibration's kinetic energy is 94% Nd, and the highest one's 100% O.", "The structure's symmetry forbids piezoelectricity."]}, "run_times": {"this_property": ["Our DFT code, r²SCAN DFPT Γ-point phonons, permittivity and Born charges with their ground state (6 atoms, 108 k-points): 1.7 min on 16 vCPUs (Intel Xeon)."]}}